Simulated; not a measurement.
{"formula": "K2Ca3F8", "space_group": "C2/m", "property": "spin–orbit splittings at the band edges", "method": {"name": "r²SCAN with spin–orbit coupling", "program": "dft", "known_error": "In our tests on 11 semiconductors with no atom heavier than tellurium, r²SCAN's split-off energies were typically 5% under the measured ones (in Carrier and Wei, arXiv:cond-mat/0403409), while its gaps are usually too narrow, and its spin splittings have had only one test against measurement (Sakano et al., arXiv:1205.3005)."}, "notes": ["The bands, and so the gap, were made self-consistent with spin–orbit coupling, with no atom moved.", "The crystal has an inversion, which with time reversal keeps every level twofold, so no band's spins are split.", "Coordinates of k are in the reciprocal axes of the conventional cell.", "The remaining notes are on the crystal's structure and ground state.", "The gap of a halide in r²SCAN is typically 25 to 35% too narrow, by our tests."], "structure": {"cell": {"a": 12.419, "b": 7.064, "c": 5.939, "beta": 111.14}, "sites": [["K", "4i", 0.2816, 0, 0.8469], ["Ca", "2a", 0, 0, 0], ["Ca", "4h", 0, 0.259, 0.5], ["F", "4i", 0.0931, 0, 0.4103], ["F", "4i", 0.3984, 0, 0.5584], ["F", "8j", 0.1051, 0.2145, 0.8909]], "relaxed_in": "r²SCAN", "starting_structure": "a calculated one from the Alexandria database"}, "values": {"r²SCAN_gap_without_the_coupling_eV": 7.21, "r²SCAN_gap_with_the_coupling_eV": 7.2, "valence_top_at": "near k = (0, 0.5, 0.5)", "conduction_bottom_at": "Γ", "valence_spin_splitting_meV": 0, "valence_spin_splitting_coefficient_α_eV_Å": 0, "conduction_spin_splitting_meV": 0, "conduction_spin_splitting_coefficient_α_eV_Å": 0}, "ground_state": {"method": "r²SCAN", "program": "dft", "energy_above_hull_meV_per_atom": 69, "magnetic_order": "none"}, "notes_on_the_results": {"notes": ["Without the coupling, neither edge is a threefold level that lies clear of the other bands, so no split-off energy is given."]}, "run_times": {"this_property": ["r²SCAN+SOC single point with band energies (13 atoms, 48 k-points, with a search for the band edges over many further k-points): 14 s on 16 vCPUs (Intel Xeon)."]}}